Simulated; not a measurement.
{"series": "Ca on Si's site in ordered SiGe, at each charge, as a scatterer of heat", "what_changes": "the charge", "about": "These values are gathered from the members' own records, and the series may have further members that aren't given here. A pair of members is compared in the methods that have both. The methods disagree on it if two put it in opposite orders, each by more than any stated margin, and it's otherwise too close to tell if one is within that margin. Signs are counted likewise. A percentage is null where the mean size is within the margin. Agreement between methods doesn't show that they're right.", "quantities": [{"quantity": "the thermal resistivity that 1e20 defects per cm³ add at 300 K, in m K/kW", "methods_and_checks": ["Each value is from VASP's force constants in that method, our T-matrix for one defect, and phono3py's Boltzmann equation, with our own sum over the three lowest branches. HSE06 and PBEsol take part of their force constants from r²SCAN, so the three aren't independent. Scattering by free carriers is left out, and for dopants that give them the measured added resistivity is typically four times r²SCAN's. For other impurities r²SCAN's is typically off by a factor of 1.6, either way. Both missed our pass mark of 1.5. Defects nearly always lower the conductivity, so the tally of signs says little here."], "members": [{"member": "a charge of 0", "note": "It's rough in r²SCAN, for a reason that its own record gives. In r²SCAN the guest has moved 0.9 Å off the site of the Si that it replaces, so it isn't a plain substitution.", "r²SCAN": 24.4}, {"member": "a charge of −2", "note": "It's rough in PBEsol, for a reason that its own record gives. In r²SCAN the guest has moved 0.9 Å off the site of the Si that it replaces, so it isn't a plain substitution.", "r²SCAN": 21.3, "HSE06": 19.4, "PBEsol": 23.6}]}, {"quantity": "the fall in the conductivity, as a mean over directions, at 300 K with 1e20 defects per cm³, in per cent", "methods_and_checks": ["Each value is from VASP's force constants in that method, our T-matrix for one defect, and phono3py's Boltzmann equation, with our own sum over the three lowest branches. HSE06 and PBEsol take part of their force constants from r²SCAN, so the three aren't independent. Scattering by free carriers is left out, and for dopants that give them the measured added resistivity is typically four times r²SCAN's. For other impurities r²SCAN's is typically off by a factor of 1.6, either way. Both missed our pass mark of 1.5. Defects nearly always lower the conductivity, so the tally of signs says little here."], "members": [{"member": "a charge of 0", "note": "It's rough in r²SCAN, for a reason that its own record gives. In r²SCAN the guest has moved 0.9 Å off the site of the Si that it replaces, so it isn't a plain substitution.", "r²SCAN": 75.8}, {"member": "a charge of −2", "note": "It's rough in PBEsol, for a reason that its own record gives. In r²SCAN the guest has moved 0.9 Å off the site of the Si that it replaces, so it isn't a plain substitution.", "r²SCAN": 73.2, "HSE06": 72.1, "PBEsol": 71.7}]}, {"quantity": "the guest's mean stiffness against being moved alone, as a change in per cent from that of the atom that it replaces", "methods_and_checks": ["Each value is from VASP's force constants in that method, our T-matrix for one defect, and phono3py's Boltzmann equation, with our own sum over the three lowest branches. HSE06 and PBEsol take part of their force constants from r²SCAN, so the three aren't independent. Scattering by free carriers is left out, and for dopants that give them the measured added resistivity is typically four times r²SCAN's. For other impurities r²SCAN's is typically off by a factor of 1.6, either way. Both missed our pass mark of 1.5."], "members": [{"member": "a charge of 0", "note": "It's rough in r²SCAN, for a reason that its own record gives. In r²SCAN the guest has moved 0.9 Å off the site of the Si that it replaces, so it isn't a plain substitution.", "r²SCAN": -54.0}, {"member": "a charge of −2", "note": "It's rough in PBEsol, for a reason that its own record gives. In r²SCAN the guest has moved 0.9 Å off the site of the Si that it replaces, so it isn't a plain substitution.", "r²SCAN": -54.0, "HSE06": -55.0, "PBEsol": -56.0}]}]}